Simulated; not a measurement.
{"formula": "Ca6Sb3P", "space_group": "P2_1/c", "property": "refractive index and optical absorption", "method": {"name": "r²SCAN+rVV10 by independent particles, moved to HSE06's gap, without excitons, local fields, phonons or spin–orbit coupling", "program": "dft", "known_error": "In our tests on 54 crystals with direct gaps over 1.2 eV, it missed the refractive index measured below the gap by 3% on average, while Abbe numbers were about a quarter too high, and absorption near the edge was often only half the measured."}, "notes": ["If p, d or f levels of Sb form a band edge, spin–orbit coupling mixes them, which can brighten a weak or forbidden transition, though not one that parity forbids, and can shrink the spread between polarisations.", "The onsets share the error of HSE06's gap. In our tests on 150 semiconductors to which it gave 1 to 4 eV, HSE06 missed the measured gap by 0.3 eV on average, and was up to about 1 eV too narrow in ionic ones.", "The remaining notes are on the crystal's structure and ground state.", "The gap in r²SCAN+rVV10 is typically 20 to 30% too narrow, by our tests."], "caution": "Some of these results are doubtful; see the notes after them.", "structure": {"cell": {"a": 7.567, "b": 8.06, "c": 13.065, "beta": 124.88}, "sites": [["Ca", "4e", 0.1358, 0.1812, 0.4381], ["Ca", "4e", 0.2479, 0.7037, 0.4268], ["Ca", "4e", 0.3985, 0.0689, 0.2601], ["Sb", "2a", 0, 0, 0], ["Sb", "4e", 0.2233, 0.0739, 0.7468], ["P", "2d", 0.5, 0, 0.5]], "relaxed_in": "r²SCAN+rVV10", "starting_structure": "a calculated one from the Alexandria database"}, "values": {"refractive_index_at_long_wavelengths": 2.85, "electronic_permittivity": 8.12, "refractive_index_at_589_nm": 3.94, "refractive_index_at_589_nm_by_polarisation": {"at 17° from c": 3.73, "at 18° from a": 3.99, "along b": 4.1}, "birefringence_at_long_wavelengths": 0.064, "birefringence_at_589_nm": 0.365, "abbe_number": null, "onset_of_direct_absorption_at_1_per_μm_eV": 1.88, "onset_above_band_gap_eV": 0.37, "onset_of_direct_absorption_at_10_per_μm_eV": 2.11, "direct_absorption_at_589_nm_per_μm": 9.2, "efficiency_of_an_ideal_solar_cell_0.5_μm_thick_by_direct_absorption_percent": 20.5}, "ground_state": {"method": "r²SCAN+rVV10", "program": "dft", "energy_above_hull_meV_per_atom": 63, "magnetic_order": "none"}, "notes_on_the_results": {"notes": ["Every transition is moved up by 0.24 eV, which makes the least direct gap 1.51 eV, as in HSE06. That is also its band gap.", "The transition across r²SCAN+rVV10's least direct gap, at Γ, is forbidden or nearly so: its Kane energy 2|p|²/m is under 0.01 eV. The first transition at that point whose mean Kane energy is 1 eV or more lies 0.53 eV higher.", "Direct absorption that is under 1 per μm, but can still matter in a thick piece, begins at the least direct gap of 1.51 eV.", "Some polarisation reaches 1 per μm at 1.84 eV, and at 1.92 eV all of them do, a spread of 0.09 eV. The first polarisation lies along b and the last nearly perpendicular to the bc plane, 90° apart.", "Up to 9 eV, the mean ε₂, smoothed by 0.1 eV, has a peak of 12 at 3.2 eV.", "Light of 589 nm lies above the direct gap, so the index there is the real part of a complex one, which we haven't tested and which can change fast with the wavelength. The mean index rises by 0.2444 from 656 to 486 nm, for an Abbe number of 12.1, which doesn't count, since the crystal absorbs at or near those wavelengths.", "Sunlight (AM1.5G) offers 28.5 mA/cm² above the band gap of 1.51 eV, of which a film 500 nm thick on a mirror, with no reflection at its front, absorbs 18.5. With only the radiative loss of a perfect absorber with that gap, a film's efficiency would be 20.5%.", "Spin–orbit coupling, which is left out, narrows the least direct gap by 0.07 eV, and may move the onsets by as much."]}, "run_times": {"this_property": ["HSE06 single point with band energies (20 atoms, 24 k-points, bands at 6 k-points): 26 s on 32 vCPUs (AMD EPYC).", "r²SCAN+rVV10 single point with independent-particle optics (20 atoms, 36 k-points, 283 bands, k·p interpolation between the k-points): 51 s on 16 vCPUs (AMD EPYC).", "r²SCAN+rVV10 single point with independent-particle optics (20 atoms, 36 k-points, 1 k-point for the optics, 93 empty bands): 30 s on 16 vCPUs (AMD EPYC).", "Together these used 35 vCPU-minutes."]}}